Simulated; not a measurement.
{"formula": "TiVNi6", "space_group": "P-6m2", "property": "magnetic ordering temperature, exchange couplings and magnons", "method": {"name": "r²SCAN linear response, with a classical Monte Carlo", "program": "The DFT code and UppASD 6.0.2"}, "notes": ["The spins are turned slightly, with all the electrons free to relax, and the energy is mapped on E = −Σ J e·e over pairs of unit vectors, so a positive J favours parallel spins.", "The Curie–Weiss temperature is much rougher than an ordering temperature, and can have the wrong sign where couplings compete.", "A coupling's neighbours are the number of such pairs that an atom of its first site has, on average.", "The remaining notes are on the crystal's structure and ground state.", "r²SCAN can give a metal moments that are too large, or that the real one lacks, and can choose the wrong order."], "caution": "Some of these results are doubtful; see the notes after them.", "structure": {"cell": {"a": 4.998, "c": 4.119}, "sites": [["Ti", "1a", 0, 0, 0], ["V", "1d", "1/3", "2/3", 0.5], ["Ni", "3j", 0.5012, 0.4988, 0], ["Ni", "3k", 0.8289, 0.1711, 0.5]], "relaxed_in": "r²SCAN", "starting_structure": "a calculated one from the Alexandria database"}, "values": {"curie_temperature_K": 128, "mean_field_temperature_K": 147, "curie_weiss_temperature_K": 147, "model_keeps_the_order": true, "magnon_bandwidth_meV": 111, "spin_wave_stiffness_meV_Å2": 588, "exchange_stiffness_pJ_per_m": 2.5, "mean_spins_with_what_they_induce_μB": {"V": 0.95}, "chief_couplings": [{"pair": "V–V", "distance_Å": 4.12, "neighbours": 2, "J_meV": 0.26}, {"pair": "V–V", "distance_Å": 5.0, "neighbours": 6, "J_meV": 3.64}, {"pair": "V–V", "distance_Å": 6.48, "neighbours": 12, "J_meV": 0.7}, {"pair": "V–V", "distance_Å": 8.24, "neighbours": 2, "J_meV": 1.0}, {"pair": "V–V", "distance_Å": 8.66, "neighbours": 6, "J_meV": -0.15}, {"pair": "V–V", "distance_Å": 9.64, "neighbours": 12, "J_meV": 0.14}, {"pair": "V–V", "distance_Å": 12.36, "neighbours": 2, "J_meV": 0.26}]}, "ground_state": {"method": "r²SCAN", "program": "dft", "energy_above_hull_meV_per_atom": 20, "magnetic_order": "ferromagnetic"}, "notes_on_the_results": {"notes": ["In this calculation it is a metal.", "All of one atom's couplings add up to: V +37.9 meV. The model fades them out between 12 and 24 Å, and each sum is of the faded ones, though the chief couplings are given whole.", "In the model this order is stable against every small turn, so no spiral, canting or other order lies lower.", "Moments this small change their size as they turn, which the model leaves out, so the temperatures may be wrong by a factor of two or more.", "The magnons are from linear spin-wave theory without anisotropy. Their stiffness is the geometric mean of three principal values that run from 510 to 780 meV Å². The higher magnons would be broadened by the electrons' spin flips. The model holds these small moments at a fixed size, so its magnons may be far off.", "The response is on a k-mesh of 1,200 points, with a smearing of 0.1 eV.", "A metal's distant couplings converge slowly. In our test on 142 metals of up to 16 atoms, by the force theorem, a k-mesh 1.5 times as fine, with the couplings faded out by 36 Å, changed the mean-field temperature by a median 1%. It changed those stiffnesses and magnon speeds that we would give as values by a median 3%, and one in ten by over 14%, and it reversed the order's stability against small turns in 9 of the metals."]}, "run_times": {"this_property": ["r²SCAN single point (8 atoms, 252 k-points, spin-polarised, light settings): 13 s on 4 vCPUs (AMD EPYC).", "r²SCAN single point with exchange couplings (8 atoms, 1,200 k-points, spin-polarised): 5.9 min on 8 vCPUs (Intel Xeon).", "UppASD, classical Heisenberg Monte Carlo temperature scan with the model's ground state and spin waves (1 spin and 323 couplings per cell, supercells of some thousands of spins): 4.6 min on 2 vCPUs (Intel Xeon).", "Together these used 57 vCPU-minutes."]}}